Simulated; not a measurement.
{"formula": "Mg8RhSn2", "space_group": "Immm", "property": "electric field gradients and quadrupole couplings", "method": {"name": "r²SCAN", "program": "dft", "known_error": "In our tests on 74 crystals, 83 quadrupole couplings of various elements lay typically 10% from the measured ones, and within 25% four times in five, though small ones can be far off."}, "notes": ["The gradients are for atoms at rest. Vzz is the tensor's principal value of largest size. A coupling is the size of eQVzz/h, for the isotope's tabulated quadrupole moment Q (Stone, IAEA, INDC(NDS)-0833, 2021). A site's number counts its element's sites in the structure's order.", "Spin–orbit coupling is left out, which can move the gradients at and beside Sn. In our tests it moved some heavy elements' by next to nothing, and Bi's in Bi₂Se₃ by over half."], "caution": "Some of these results are doubtful; see the notes after them.", "structure": {"cell": {"a": 4.756, "b": 6.833, "c": 14.373}, "sites": [["Mg", "4g", 0, 0.2279, 0], ["Mg", "4i", 0, 0, 0.1762], ["Mg", "8l", 0, 0.2434, 0.3674], ["Rh", "2b", 0, 0.5, 0.5], ["Sn", "4j", 0.5, 0, 0.3205]], "relaxed_in": "r²SCAN", "starting_structure": "a calculated one from the Alexandria database"}, "values": {"sites": {"Mg1": {"Vzz_1e21_V_per_m2": -1.59, "asymmetry": 0.01, "Vzz_axis": "along a", "isotope": "25Mg", "quadrupole_coupling_size_MHz": 7.63, "highest_NQR_line_MHz": 2.29}, "Mg2": {"Vzz_1e21_V_per_m2": 0.92, "asymmetry": 0.29, "Vzz_axis": "along b", "isotope": "25Mg", "quadrupole_coupling_size_MHz": 4.41, "highest_NQR_line_MHz": 1.3}, "Mg3": {"Vzz_1e21_V_per_m2": -1.58, "asymmetry": 0.88, "Vzz_axis": "towards a neighbouring Rh", "isotope": "25Mg", "quadrupole_coupling_size_MHz": 7.6, "highest_NQR_line_MHz": 2.05}, "Rh": {"Vzz_1e21_V_per_m2": -5.37, "asymmetry": 0.12}, "Sn": {"Vzz_1e21_V_per_m2": 2.49, "asymmetry": 0.82}}}, "ground_state": {"method": "r²SCAN", "program": "dft", "energy_above_hull_meV_per_atom": 54, "magnetic_order": "none"}, "notes_on_the_results": {"notes": ["At Rh and Sn, a coarser mesh of k-points may change the gradient by up to a quarter, or by 0.04 × 10²¹ V/m² where it is small.", "Where the asymmetry is near 1, Vzz's sign and axis say little.", "The remaining notes are on the crystal's structure and ground state.", "The crystal's relaxation began in space group C2/m with 11 atoms in the primitive cell, and ended within 0.03 Å of the higher symmetry of space group Immm."]}, "run_times": {"this_property": ["r²SCAN single point with electric field gradients, 2 runs (11 atoms): 13 s (384 k-points) and 21 s (960 k-points) on 16 vCPUs (AMD EPYC)."]}}